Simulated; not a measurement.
{"formula": "CrCl3", "space_group": "C2/m", "property": "lattice thermal conductivity", "of": {"temperature_K": 300}, "method": {"name": "the phonons' Boltzmann equation with three-phonon, four-phonon and isotope scattering but none by spins, and wave-like tunnelling between branches, on forces from r²SCAN+U+rVV10", "program": "The DFT code, phono3py 4.13 and FourPhonon 1.3, with our own scripts for the force constants", "known_error": "In our test of r²SCAN+rVV10 near 300 K on 14 crystals of layers or chains, and none of molecules, it was typically a factor of 1.4 from the measured value, and mostly too high. None of those was a metal or a magnet, or held hydrogen."}, "notes": ["The conductivity is a mean over directions, for the perfect lattice as it is at 0 K, whether or not that survives to this temperature.", "The force constants were fitted to the forces in 178 randomly displaced supercells, with Born charges found by perturbation theory with PBEsol+U, on the crystal as relaxed in that, with a U of 2.8 eV on Cr.", "Across weak bonds the value is the least sure: in three layered crystals, other random supercells moved it by 11 to 24%, and the ratio of the best direction to the worst by up to 37%.", "The forces are those of the ferromagnetic state that was calculated, at 0 K. Heat that the spins carry is left out, and so is their scattering of phonons. That scattering would lower the lattice's part, above all where the spins are disordered. In our test at 300 K, MnF₂, MnO and MnTe, and NiO and Fe₂O₃ with a U, came out at 0.7 to 1.4 times their measured conductivities, but Cr₂O₃ at 3.4 times.", "The strongest bonds set the cubic forces' share, which says little of a loosely held atom.", "The carriers' medians are weighted by the heat that each mode carries, and that of the free path needn't be the product of the other two. These medians follow whichever modes still carry the heat, so more scattering can raise them.", "The carriers' speed along a direction is only its part that way, and the figures that name no direction are of the mean.", "Branches are counted from the lowest at each wavevector.", "The phonons' mesh has 1,210 wavevectors, and a listed mode's share of the heat is that of all its equivalent wavevectors together. The modes nearest Γ also stand for the longer waves that the mesh misses, so their shares, and those of the lowest frequencies, depend on the mesh.", "Tunnelling between branches is in the conductivity, and is left out of the shares of the heat and of the medians.", "The grains' walls are taken to scatter every phonon. The values by axis within one grain include tunnelling.", "An element's sites are numbered in the order in which the structure lists them.", "The heat capacity and the diffusivity too are the vibrations' alone.", "Wavevectors q are in the reciprocal axes of the conventional cell.", "The remaining notes are on the crystal's structure and ground state.", "In our tests on five chlorides and bromides, the gap in r²SCAN with a U was up to 1.5 eV too narrow.", "r²SCAN+U+rVV10 can choose the wrong magnetic order, or give one to a crystal that really has none."], "caution": "The crystal's structure or ground state is in some doubt; see the notes after the results.", "values": {"conductivity_W_per_m_K": 7.9, "conductivity_by_axis_W_per_m_K": {"a": 12, "b": 11, "c": 2.4}, "principal_conductivities_W_per_m_K": [1.4, 11, 12], "isotopically_pure_conductivity_W_per_m_K": 8.1, "conductivity_in_100_nm_grains_W_per_m_K": 5.4, "conductivity_by_axis_within_one_100_nm_grain_W_per_m_K": {"a": 7.8, "b": 7.3, "c": 1.7}, "frequency_below_which_heat_is_carried_in_100_nm_grains_cm-1": {"50%": 77, "90%": 167}, "percent_of_heat_by_the_lowest_three_branches_in_100_nm_grains": 66, "lattice_thermal_diffusivity_mm2_per_s": 4.7, "isochoric_heat_capacity_MJ_per_m3_K": 1.67, "heat_carriers": {"median_free_path_nm": 32, "median_speed_km_per_s": 2.7, "median_lifetime_ps": 10, "percent_of_heat_capacity_that_carries_half_the_heat": 3.0}, "heat_carriers_along_the_best_direction": {"median_speed_km_per_s": 2.4, "median_lifetime_ps": 9.7, "percent_of_heat_capacity_that_carries_half_the_heat": 2.0}, "heat_carriers_along_the_worst_direction": {"median_speed_km_per_s": 1.5, "median_lifetime_ps": 17, "percent_of_heat_capacity_that_carries_half_the_heat": 0.41}, "frequency_below_which_heat_is_carried_cm-1": {"50%": 64, "90%": 156}, "percent_of_heat_by_frequency_cm-1": {"0 to 20": 5, "20 to 40": 21, "40 to 60": 20, "60 to 80": 17, "80 to 100": 11, "100 to 120": 6, "120 to 140": 6, "140 to 160": 6, "160 to 180": 4, "over 180": 5}, "percent_of_heat_by_branch": {"1": 15, "2": 23, "3": 37, "4": 4, "5": 2, "6": 5, "7 to 24": 15}, "modes_that_carry_the_most_heat": [{"branch": 3, "at": "q = (1/11, 0, 0)", "equivalent_wavevectors": 2, "frequency_cm-1": 26, "speed_km_per_s": 4.9, "lifetime_ps": 92, "percent_of_heat": 1.9}, {"branch": 3, "at": "q = (0, 1/5, 1/11)", "equivalent_wavevectors": 4, "frequency_cm-1": 34, "speed_km_per_s": 4.8, "lifetime_ps": 45, "percent_of_heat": 1.8}, {"branch": 3, "at": "q = (1/11, 0, −1/11)", "equivalent_wavevectors": 2, "frequency_cm-1": 26, "speed_km_per_s": 4.8, "lifetime_ps": 87, "percent_of_heat": 1.8}, {"branch": 3, "at": "q = (0, 1/5, 0)", "equivalent_wavevectors": 2, "frequency_cm-1": 32, "speed_km_per_s": 5.0, "lifetime_ps": 57, "percent_of_heat": 1.7}, {"branch": 3, "at": "q = (1/11, 1/5, 0)", "equivalent_wavevectors": 4, "frequency_cm-1": 40, "speed_km_per_s": 4.7, "lifetime_ps": 29, "percent_of_heat": 1.2}, {"branch": 3, "at": "q = (1/11, 1/5, −1/11)", "equivalent_wavevectors": 4, "frequency_cm-1": 41, "speed_km_per_s": 4.7, "lifetime_ps": 28, "percent_of_heat": 1.1}, {"branch": 2, "at": "q = (1/11, 1/5, −1/11)", "equivalent_wavevectors": 4, "frequency_cm-1": 25, "speed_km_per_s": 2.9, "lifetime_ps": 71, "percent_of_heat": 1.0}, {"branch": 2, "at": "q = (0, 1/5, 0)", "equivalent_wavevectors": 2, "frequency_cm-1": 19, "speed_km_per_s": 2.8, "lifetime_ps": 110, "percent_of_heat": 1.0}], "heat_capacity_weighted_anharmonic_linewidth_percent_of_frequency": 0.81, "cubic_forces_at_classical_thermal_displacements_percent_of_harmonic": 16, "four_phonon_percent_of_heat_carrying_phonons_scattering": 8, "tunnelling_percent_of_conductivity": 2}, "structure": {"cell": {"a": 5.976, "b": 10.345, "c": 6.086, "beta": 108.55}, "sites": [["Cr", "4g", 0, 0.1666, 0], ["Cl", "4i", 0.2211, 0, 0.2331], ["Cl", "8j", 0.251, 0.3236, 0.2307]], "relaxed_in": "r²SCAN+U+rVV10 (U = 1 eV on Cr)", "starting_structure": "a calculated one from the Materials Project"}, "ground_state": {"method": "r²SCAN+U+rVV10", "program": "dft", "energy_above_hull_meV_per_atom": 0, "magnetic_order": "ferromagnetic", "kind_of_order_is_decided_in_this_method": false}, "notes_on_the_results": {"notes": ["The direction of the lowest principal value lies along the normal to a and b.", "The conductivity would be 10% higher without four-phonon scattering, and 8% lower in the relaxation-time approximation.", "Our own correction for the longest sound waves, which phono3py's mesh samples poorly, gives 7% of the conductivity.", "By the fitted force constants, the lowest optical mode at Γ is 115 cm⁻¹, with 100% of its kinetic energy on Cl (98% on Cl2); and the lowest mode of the waves that double the cell, at q = (0, 0, 1/2), is 26 cm⁻¹, moving the atoms mostly along a, with 67% of its kinetic energy on Cl (44% on Cl2 and 23% on Cl1) and 33% on Cr. Under 40 cm⁻¹ the fit can be off by tens of cm⁻¹, and can hide a weak instability. A mode can be low because its atoms are heavy, so these shares needn't show which atom is held most loosely.", "A separate calculation of its harmonic spectrum, by frozen waves, found no imaginary mode at its own wavevectors.", "The remaining notes are on the crystal's structure and ground state.", "The magnetic order is undecided, since the lowest states are too close to rank with confidence.", "The gap depends on the order: in r²SCAN+U+rVV10 and on the same k-points, another state, with opposed spins and no net moment, has a gap that is 0.20 eV wider."]}, "run_times": {"this_property": ["Drawing of randomly displaced supercells: 1 s on 4 vCPUs (AMD EPYC).", "r²SCAN+U+rVV10 single point, 154 runs (spin-polarised): from 5 s (32 atoms, 4 k-points) to 18 s (40 atoms, 2×2×2 k-mesh) on 16 vCPUs (AMD EPYC), summing to 24 min.", "r²SCAN+U+rVV10 single point, 28 runs (spin-polarised): from 14 s (24 atoms, 4 k-points) to 20 s (40 atoms, 2 k-points) on 4 vCPUs (AMD EPYC), summing to 7.4 min.", "PBEsol+U single point (8 atoms, 60 k-points, spin-polarised): 9 s on 4 vCPUs (AMD EPYC).", "PBEsol+U relaxation, 2 runs (8 atoms, 60 k-points, spin-polarised): 11 s (2 steps) and 17 s (8 steps) on 4 vCPUs (AMD EPYC).", "PBEsol+U relaxation (8 atoms, 192 k-points, spin-polarised, 2 steps): 10 s on 16 vCPUs (AMD EPYC).", "PBEsol+U single point with band energies, 2 runs (8 atoms, 192 k-points, spin-polarised): 11 s (bands at 119 k-points) and 16 s (bands at 75 k-points) on 16 vCPUs (AMD EPYC).", "PBEsol+U single point with band energies (8 atoms, 192 k-points, bands at 17 k-points, spin-polarised): 17 s on 4 vCPUs (AMD EPYC).", "PBEsol+U DFPT permittivity and Born charges with their ground state (8 atoms, 84 k-points, further k-points of its own for the field's response, spin-polarised): 28 s on 16 vCPUs (AMD EPYC).", "phono3py and FourPhonon, phonon Boltzmann transport with three-phonon scattering and randomly sampled four-phonon processes, after a fit of force constants to given forces (8 atoms, 1,210 three-phonon q-points): 7.5 min on 16 vCPUs (AMD EPYC).", "Together these used 9.2 vCPU-hours."]}}